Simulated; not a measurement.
{"formula": "Li3BN2", "space_group": "P4_2/mnm", "property": "relaxed structure and formation energy", "method": {"name": "r²SCAN", "program": "dft", "known_error": "On compounds other than oxides and halides in our tests, it missed measured formation enthalpies by 0.06 eV per atom and volumes by 1.6% on average. Its competing phases and elements may have used any of our builds. Put on one zero, their energies agreed within 0.13 meV per atom in nine of ten, but about one magnetic run in fifty ended in another state."}, "notes": ["The hull is built from a list of measured and predicted phases of these elements, in the same method. Most of those were relaxed by a learned potential and then loosely by DFT, which in a few left the potential's cell as it was.", "A label such as Li1 counts that element's sites, in the structure's order.", "The formation energy is relative to bcc Li, α-rhombohedral B and N₂ molecules.", "The gap in r²SCAN is typically 20 to 30% too narrow, by our tests."], "caution": "Some of these results are doubtful; see the notes after them.", "values": {"formation_energy_eV_per_atom": -0.957, "energy_above_hull_meV_per_atom": 0, "cohesive_energy_eV_per_atom": 4.37, "band_gap_eV": 4.02, "gap_is_direct": false, "least_direct_gap_eV": 4.59, "density_g_per_cm3": 1.78, "volume_Å3_per_atom": 9.26, "magnetic_order": "none", "dimensions_of_bonding": 3, "is_polar": false, "nearest_neighbours_Å": {"B–N": 1.34, "Li–N": 1.94}, "neighbours": {"Li1": "2 N at 1.94 Å (180° apart)", "Li2": "4 N at 2.11 Å [LiN₄ tetrahedron, angles 104 to 112°]", "B": "2 N at 1.34 Å (180° apart)", "N": "1 B at 1.34 Å and 5 Li (1 at 1.94 and 4 at 2.11 Å)"}, "shortest_distances_of_other_pairs_Å": {"Li–Li": 2.59}, "lowest_mixture_of_other_formulas": [{"formula": "Li3N", "space_group": "P6/mmm", "share_of_atoms": 0.667, "formation_energy_eV_per_atom": -0.446, "structure_is_from": "the Materials Project"}, {"formula": "BN", "space_group": "P6_3/mmc", "share_of_atoms": 0.333, "formation_energy_eV_per_atom": -1.379, "structure_is_from": "the Materials Project"}], "energy_above_that_mixture_meV_per_atom": -200}, "measured": ["Measured at an unlisted temperature: a = 4.643 Å and c = 5.259 Å (Cenzual et al., Acta Crystallographica B, 1991; COD 2105416). The relaxed volume is 1.9% smaller. In the measured cell, the relaxed fractional coordinates put every atom within 0.01 Å of its measured place.", "The measured enthalpy of formation is −0.923 ± 0.029 eV per atom, taken here to be of the form with space group P4_2/mnm (quoted by Németh, arXiv:1404.0412, 2014).", "The measured activation energy for migration of its Li atoms is 0.808 eV, of conduction, which may include making the defects, from the ionic conductivity (quoted by Németh, arXiv:1404.0412, 2014).", "A measured enthalpy of formation is usually for about 298 K, and from the elements in their standard states. It includes zero-point motion and the heat that the compound and its elements take up from 0 K, which a calculated formation energy leaves out.", "Measured on Li3BN2 (α, tetragonal, P42212): density 1.75 g/cm³ (experimental density).", "Measured: formation enthalpy -534.5 kJ/mol, or -0.9233 eV/atom (high-temperature oxide melt drop solution calorimetry).", "Measured: formation enthalpy -534.5 kJ/mol (high-temperature oxide melt drop solution calorimetry).", "Measured: volume 9.45 Å³/atom (diffraction)."], "structure": {"cell": {"a": 4.631, "c": 5.183}, "sites": [["Li", "2a", 0, 0, 0], ["Li", "4d", 0, 0.5, 0.25], ["B", "2b", 0, 0, 0.5], ["N", "4f", 0.2956, 0.2956, 0]], "relaxed_in": "r²SCAN", "before_relaxation": {"source": "a measured one from the Crystallography Open Database", "space_group": "P4_2/mnm", "cell": {"a": 4.643, "c": 5.259}, "sites": [["Li", "2a", 0, 0, 0], ["Li", "4d", 0, 0.5, 0.25], ["B", "2b", 0, 0, 0.5], ["N", "4f", 0.2962, 0.2962, 0]]}}, "notes_on_the_results": {"notes": ["A learned potential took the relaxation's first steps, and DFT finished it. Its relaxation looked for no distortion of lower symmetry, except any that an order of spins or orbitals brings. A separate calculation of its harmonic phonons, in the same method, gave an imaginary mode. That may mean that the crystal would distort at 0 K. These values are for the structure as given.", "Through its 2 N, Li1 shares corners with 8 Li (Li–N–Li 82°). Through its 4 N, Li2 shares edges with 2 Li, and corners with 12 Li (Li–N–Li 82 to 164°). That count leaves out B.", "Another structure of this formula, one from the Materials Project in space group P2_1/c, lies 3 meV per atom below the crystal, which counts as a tie, and has nearly the same volume.", "The relaxed crystal is itself among the listed phases, one from the Materials Project, and the Materials Project or the COD lists a sample in its space group.", "No moments survive from a start with parallel spins.", "The band gap is indirect, from A to a point near k = (0.09, 0.09, 0). The least direct gap lies at a point near k = (0.14, 0.14, 0). Here k is in the reciprocal axes of the conventional cell."]}, "run_times": {"relaxation_and_ground_state": ["r²SCAN single point, 2 runs (12 atoms): 5 s (5×5×5 k-mesh, spin-polarised) and 8 s (320 k-points) on 4 vCPUs (AMD EPYC).", "r²SCAN relaxation (12 atoms, 5×5×5 k-mesh, 6 steps): 8 s on 4 vCPUs (AMD EPYC).", "r²SCAN single point with band energies, 3 runs (12 atoms, 5×5×5 k-mesh): from 6 s (bands at 7 k-points) to 9 s (bands at 80 k-points) on 4 vCPUs (AMD EPYC), summing to 23 s.", "Together these used 2.9 vCPU-minutes."]}}